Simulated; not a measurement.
{"formula": "GaAlN2", "space_group": "P-4m2", "property": "orbital make-up of the electronic states", "method": {"name": "r²SCAN, with Löwdin's projections of the states", "program": "our DFT code", "known_error": "In our tests on 61 crystals, our DFT code and VASP agreed within 0.05 eV on a centre and 1 point on a share nine times in ten, but another choice of orbitals often changes a share by 10 to 60% of itself, and typically moves a centre by 0.1 eV, or by 0.3 for an early metal's d and 0.7 for a metal's p."}, "notes": ["Our DFT code projects the states on free atoms' orbitals, made orthogonal by Löwdin's method, and our own script averages over energy, so counts and shares are approximate.", "A shell's centre is the mean energy of the middle 80% of its filled states, over all its element's atoms, and its marks are the means around their 10% and 90% points. Its count includes its share of the bonds, so a formally empty shell has one too.", "What a shell has below the lowest energy that is counted, as in the 2s bands of N, O and F, is left out, so its count can be short.", "Energies are from the valence-band top, and states are counted down to −12 eV, or −17 for Ga 4s. A shell may have gaps between its marks, so its centre is a mean and needn't be a level. Weight in a distant band can pull a mark far out, and the centre too.", "The shares of the highest filled and the lowest empty state are means over any states that are degenerate with them. Those within 0.3 eV can differ, since a flatter band nearby can outweigh that state.", "The remaining notes are on the crystal's structure and ground state.", "The gap in r²SCAN is typically 20 to 30% too narrow, by our tests."], "caution": "Some of these results are doubtful; see the notes after them.", "values": {"filled_shells": {"Ga 4s": {"electrons_per_atom": 0.7, "centre_eV": -6.96, "lower_mark_eV": -15.2, "upper_mark_eV": -3.0}, "Ga 4p": {"electrons_per_atom": 1.0, "centre_eV": -2.9, "lower_mark_eV": -5.5, "upper_mark_eV": -0.9}, "Al 3p": {"electrons_per_atom": 0.8, "centre_eV": -3.04, "lower_mark_eV": -5.7, "upper_mark_eV": -1.2}, "N 2p": {"electrons_per_atom": 4.4, "centre_eV": -2.49, "lower_mark_eV": -5.4, "upper_mark_eV": -0.7}}, "shares_within_0.3_eV_of_the_valence_band_top_percent": {"N 2p": 92, "Ga 4p": 3, "Al 3p": 1, "the rest": 4}, "shares_within_0.3_eV_of_the_conduction_band_bottom_percent": {"Ga 4s": 27, "N 2p": 6, "Ga 4p": 4, "Al 3p": 1, "the rest": 61}, "shares_of_the_highest_filled_state_percent": {"N 2p": 94, "Ga 4p": 2, "the rest": 4}, "shares_of_the_lowest_empty_state_percent": {"Ga 4s": 31, "N 2p": 3, "the rest": 67}}, "structure": {"cell": {"a": 3.139, "c": 4.423}, "sites": [["Ga", "1a", 0, 0, 0], ["Al", "1c", 0.5, 0.5, 0.5], ["N", "2g", 0, 0.5, 0.2609]], "relaxed_in": "r²SCAN", "starting_structure": "a calculated one from the Open Quantum Materials Database"}, "ground_state": {"method": "r²SCAN", "program": "our DFT code", "energy_above_hull_meV_per_atom": 16, "magnetic_order": "none"}, "notes_on_the_results": {"notes": ["The rest of the states lies in shells that aren't named, such as most elements' outer s, or in no orbital, as between the atoms. At the conduction-band bottom it is so large that the named shells are a poor description.", "The remaining notes are on the crystal's structure and ground state.", "Another structure of this formula, one from the Materials Project in space group P3m1, lies 8 meV per atom below the crystal."]}, "run_times": {"this_property": ["Our DFT code, r²SCAN single point with density of states (4 atoms, 384 k-points, 4,212-point k-mesh for the density of states): 12 s on 4 vCPUs (AMD EPYC)."]}}